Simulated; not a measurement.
{"formula": "Y3Pt2CuIn3", "space_group": "P-62m", "property": "optical response and colour of a metal", "method": {"name": "r²SCAN", "program": "dft", "known_error": "In our tests on 21 metals, its reflectance near 633 nm missed the measured one by 4 percentage points in the median, but by 19 to 28 in copper, TiN and AuAl₂, and in an earlier test by 38 in VN."}, "notes": ["The spectrum is that of independent particles, without local fields or spin–orbit coupling. The free electrons' damping isn't calculated, but taken as 0.1 eV. The transitions between bands are smeared by 0.1 eV, and their lifetimes, which would smooth peaks and dips, are left out.", "A reflectance is a flat surface's at normal incidence, and the colour is that of its mirror reflection in daylight. They and ε are means over polarisations. The film is free-standing and has that mean ε, and the sunlight is AM1.5G. The sphere is far smaller than the wavelength, and a value for a range is a mean over photon energy. The dip is the lowest clear local minimum from 390 to 750 nm, and its place is only rough.", "The lowest plasmon is taken as the first energy at which ε₁ rises through zero with an ε₂ under 2, or under 5 if that zero is sharp. The strongest peak of energy loss can lie far higher. Over 8 eV ε₁ often grazes zero, so the plasmon can be many eV wide, and another zero could have counted. Its energy hasn't been tested against measurement."], "structure": {"cell": {"a": 7.653, "c": 3.777}, "sites": [["Y", "3f", 0.4127, 0, 0], ["Pt", "2d", "1/3", "2/3", 0.5], ["Cu", "1a", 0, 0, 0], ["In", "3g", 0.7492, 0, 0.5]], "relaxed_in": "r²SCAN", "starting_structure": "a guess, made by putting other elements into another crystal's structure, and relaxing or resizing it with learned potentials"}, "values": {"unscreened_plasma_energy_of_free_electrons_eV": 4.09, "least_unscreened_plasma_energy_over_polarisations_eV": 3.16, "polarisation_of_plasmon_and_onset": "along c", "lowest_plasmon_eV": 13.22, "interband_onset_eV": null, "reflectance_percent": {"450 nm": 47, "550 nm": 53, "633 nm": 54, "650 nm": 55}, "permittivity_at_633_nm": {"ε1": -1.2, "ε2": 19}, "dip_in_reflectance": {"wavelength_nm": 430, "reflectance_percent": 46}, "interband_ε2": {"0.5 eV": 19, "0.75 eV": 17, "1 eV": 24, "1.25 eV": 37, "1.5 eV": 30, "2 eV": 18, "3 eV": 13, "5 eV": 7.3}, "plasmonic_quality_−ε1/ε2_at_633_nm": 0.06, "colour_CIELAB": {"L*": 78, "a*": -1, "b*": 4, "C*": 4}, "sunlight_absorbed_by_an_opaque_piece_percent": 43, "daylight_through_a_10_nm_film_percent": 25, "width_of_hyperbolic_range_eV": 0.0, "absorption_of_a_small_sphere_in_water_um2_per_um3": {"400 to 700 nm": 17, "700 to 1350 nm": 4.7}, "mean_interband_ε2_from_800_to_2500_nm": 26}, "ground_state": {"method": "r²SCAN", "program": "dft", "energy_above_hull_meV_per_atom": 0, "magnetic_order": "none"}, "notes_on_the_results": {"notes": ["The free electrons' plasma energy is 4.09 eV (3.2 across c and 5.5 along c). The plasmon is given for light polarised along c, where the crystal conducts best. That polarisation's ε₁ first rises through zero at 1.02 eV, but with an ε₂ of 14 that is too damped to count as a plasmon. The lowest zero that is sharp, or has little loss, is the plasmon at 13.22 eV.", "Up to 8 eV, the mean ε₂ of the transitions between bands has a local peak of 38 at 1.3 eV. For light polarised along c, the ε₂ of the transitions between bands is already over 1 at 0.3 eV, the lowest energy that is looked at, so no onset is given. A clear window, in which it stays under 1 just above the plasmon, is looked for only where the plasmon lies under 5 eV.", "At 633 nm, depending on the polarisation, it reflects 56% across c and 49% along c, a contrast of 7 points.", "The absorption of a small sphere of it in water has no strong, clear peak between 0.5 and 5 eV, but rises to 73 μm² per μm³ by 5 eV. The sphere's plasmon needs ε₁ near −3.5 and a small ε₂.", "From 2.08 eV to 2.56 eV, ε₁ is negative for one polarisation and positive for another, and that is the widest of several such stretches. But to count as hyperbolic it has to be larger in size than ε₂ in both, and no such range is 0.05 eV wide. Within that stretch it comes nearest at 2.40 eV, where ε is −2.7 + 17i across c and 1.4 + 14i along c."]}, "run_times": {"this_property": ["r²SCAN single point with independent-particle optics (9 atoms, 432 k-points, 146 bands, k·p interpolation between the k-points): 1.9 min on 4 vCPUs (AMD EPYC)."]}}